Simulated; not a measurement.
{"formula": "La3CuN", "space_group": "Pnma", "property": "relaxed structure and formation energy", "method": {"name": "r²SCAN", "program": "dft", "known_error": "On compounds other than oxides and halides in our tests, it missed measured formation enthalpies by 0.06 eV per atom and volumes by 1.6% on average. Its competing phases and elements may have used any of our builds. Put on one zero, their energies agreed within 0.13 meV per atom in nine of ten, but about one magnetic run in fifty ended in another state."}, "notes": ["A learned potential took the relaxation's first steps, and DFT finished it. No distortion of lower symmetry was looked for, except any that an order of spins or orbitals brings, so the crystal may be unstable against one.", "The hull is built from a list of measured and predicted phases of these elements, in the same method. Most of those were relaxed by a learned potential and then loosely by DFT, which in a few left the potential's cell as it was.", "In our tests the cohesive energies of 22 transition metals missed by 0.4 eV per atom on average, and a compound carries its elements' errors in proportion.", "The states at the Fermi level are averaged over about 0.1 eV.", "A label such as La1 counts that element's sites, in the structure's order.", "The formation energy is relative to double hcp La, fcc Cu and N₂ molecules.", "Our list of phases has no other structure of this formula, so none was compared."], "values": {"formation_energy_eV_per_atom": -0.701, "energy_above_hull_meV_per_atom": 0, "cohesive_energy_eV_per_atom": 4.8, "band_gap_eV": 0.0, "states_at_fermi_level_per_eV_per_atom": 0.6, "unenhanced_sommerfeld_coefficient_mJ_per_K2_per_mol_of_atoms": 1.41, "density_g_per_cm3": 6.62, "volume_Å3_per_atom": 24.78, "magnetic_order": "none", "dimensions_of_bonding": 3, "is_polar": false, "nearest_neighbours_Å": {"La–N": 2.56, "La–Cu": 2.96}, "neighbours": {"La1": "2 N at 2.64 Å (145° apart), 2 Cu at 2.96 and 3.09 Å and 8 La at 3.64 to 3.75 Å", "La2": "2 N at 2.56 and 2.60 Å (149° apart), 3 Cu (1 at 3.00, 1 at 3.16 and 1 at 3.62 Å) and 9 La at 3.64 to 3.95 Å", "Cu": "8 La (6 at 2.96 to 3.16 and 2 at 3.62 Å)", "N": "6 La (2 at 2.56, 2 at 2.60 and 2 at 2.64 Å) [NLa₆ octahedron]"}, "lowest_mixture_of_other_formulas": [{"formula": "La4N3", "space_group": "R-3m", "share_of_atoms": 0.467, "formation_energy_eV_per_atom": -1.336, "structure_is_from": "OQMD"}, {"formula": "La2Cu", "space_group": "Pnma", "share_of_atoms": 0.4, "formation_energy_eV_per_atom": -0.115, "structure_is_by_analogy": true}, {"formula": "LaCu", "space_group": "Pnma", "share_of_atoms": 0.133, "formation_energy_eV_per_atom": -0.162, "structure_is_from": "the Materials Project"}], "energy_above_that_mixture_meV_per_atom": -10}, "structure": {"cell": {"a": 7.176, "b": 10.072, "c": 6.857}, "sites": [["La", "4c", 0.0306, 0.25, 0.1095], ["La", "8d", 0.2098, 0.054, 0.7015], ["Cu", "4c", 0.4399, 0.25, 0.9692], ["N", "4a", 0, 0, 0]], "relaxed_in": "r²SCAN", "before_relaxation": {"source": "a guess, made by putting other elements into another crystal's structure, and relaxing or resizing it with learned potentials", "space_group": "Pnma", "cell": {"a": 7.19, "b": 9.932, "c": 6.727}, "sites": [["La", "4c", 0.0227, 0.25, 0.0993], ["La", "8d", 0.1965, 0.0484, 0.6931], ["Cu", "4c", 0.4228, 0.25, 0.9654], ["N", "4a", 0, 0, 0]]}}, "notes_on_the_results": {"notes": ["No lower state came from starting with parallel or opposed spins. The first, coarse run had moments, which died in the relaxation."]}, "run_times": {"relaxation_and_ground_state": ["The learned potential PET-MAD, first guess at the structure, which DFT may not use (20 atoms): 10 s on 4 vCPUs (AMD EPYC).", "r²SCAN single point, 2 runs (20 atoms): 49 s (72 k-points, light settings) and 2.2 min (24 k-points, spin-polarised) on 4 vCPUs (Intel Xeon).", "r²SCAN single point, 10 runs (20 atoms): from 16 s to 94 s (both of those: 72 k-points, spin-polarised, light settings) on 16 vCPUs, summing to 5.4 min.", "r²SCAN relaxation (20 atoms, 90 k-points, spin-polarised, 6 steps): 49 s on 16 vCPUs (AMD EPYC).", "r²SCAN single point with band energies (20 atoms, 96 k-points, bands at 114 k-points): 31 s on 16 vCPUs (AMD EPYC).", "Together these used 2.0 vCPU-hours."]}}